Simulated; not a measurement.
{"formula": "Hf3Zr2Pt3", "space_group": "P6_3/mcm", "property": "relaxed structure and formation energy", "method": {"name": "r²SCAN", "program": "our DFT code", "known_error": "On alloys and other crystals with few anions or none in our tests, it missed measured formation enthalpies by 0.05 eV per atom and volumes by 1.5% on average. Its competing phases and elements may have used any of our builds. Put on one zero, their energies agreed within 0.13 meV per atom in nine of ten, but about one magnetic run in fifty ended in another state."}, "notes": ["A learned potential took the relaxation's first steps, and DFT finished it. No distortion of lower symmetry was looked for, except any that an order of spins or orbitals brings, so the crystal may be unstable against one.", "The values with spin–orbit coupling rest on a further run, with no atom moved. All the others leave it out. In our tests on six compounds, our DFT code and VASP differed by 0.01 eV per atom on average in the coupling's effect on the formation energy.", "The hull is built from a list of measured and predicted phases of these elements, in the same method. Most of those were relaxed by a learned potential and then loosely by DFT, which in a few left the potential's cell as it was.", "In our tests the cohesive energies of 22 transition metals missed by 0.4 eV per atom on average, and a compound carries its elements' errors in proportion.", "The states at the Fermi level are averaged over about 0.1 eV.", "The formation energy is relative to hcp Hf, ω-Zr (lower in r²SCAN than its usual form) and fcc Pt.", "Our list of phases has no other structure of this formula, so none was compared."], "values": {"formation_energy_eV_per_atom": -0.914, "energy_above_hull_meV_per_atom": 23, "cohesive_energy_eV_per_atom": 6.85, "band_gap_eV": 0.0, "states_at_fermi_level_per_eV_per_atom": 0.66, "unenhanced_sommerfeld_coefficient_mJ_per_K2_per_mol_of_atoms": 1.56, "density_g_per_cm3": 13.9, "volume_Å3_per_atom": 19.46, "magnetic_order": "none", "formation_energy_with_spin_orbit_eV_per_atom": -0.927, "band_gap_with_spin_orbit_eV": 0.0, "states_at_fermi_level_with_spin_orbit_per_eV_per_atom": 0.59, "dimensions_of_bonding": 3, "is_polar": false, "nearest_neighbours_Å": {"Zr–Zr": 2.66, "Hf–Pt": 2.82}, "neighbours": {"Hf": "5 Pt (2 at 2.82, 2 at 2.93 and 1 at 2.99 Å), 6 Hf (4 at 3.33 and 2 at 3.46 Å) and 4 Zr at 3.44 Å", "Zr": "2 Zr at 2.66 Å, 6 Pt at 2.86 Å and 6 Hf at 3.44 Å", "Pt": "5 Hf (2 at 2.82, 2 at 2.93 and 1 at 2.99 Å), 4 Zr at 2.86 Å and 2 Pt at 3.20 Å"}, "lowest_mixture_of_other_formulas": [{"formula": "HfZrPt", "space_group": "Pnma", "share_of_atoms": 0.75, "formation_energy_eV_per_atom": -0.842, "structure_is_by_analogy": true}, {"formula": "HfPt", "space_group": "Cmcm", "share_of_atoms": 0.25, "formation_energy_eV_per_atom": -1.221, "structure_is_from": "the Materials Project"}], "energy_above_that_mixture_meV_per_atom": 23}, "structure": {"cell": {"a": 8.217, "c": 5.325}, "sites": [["Hf", "6g", 0.2434, 0, 0.25], ["Zr", "4d", "1/3", "2/3", 0], ["Pt", "6g", 0.6076, 0, 0.25]], "relaxed_in": "r²SCAN", "before_relaxation": {"source": "a calculated one, made by putting other elements into a structure from the Materials Project or the Crystallography Open Database and relaxing it with the learned potential PET-OMat", "space_group": "P6_3/mcm", "cell": {"a": 8.267, "c": 5.316}, "sites": [["Hf", "6g", 0.2417, 0, 0.25], ["Zr", "4d", "1/3", "2/3", 0], ["Pt", "6g", 0.6108, 0, 0.25]]}}, "notes_on_the_results": {"notes": ["No lower state came from starting with parallel or opposed spins."]}, "run_times": {"relaxation_and_ground_state": ["The learned potential PET-MAD, first guess at the structure, which DFT may not use (16 atoms): 13 s on 4 vCPUs (Intel Xeon).", "Our DFT code, r²SCAN single point, 9 runs (16 atoms): from 9 s (175 k-points, light settings) to 32 s (175 k-points, spin-polarised, light settings) on 4 vCPUs (AMD EPYC), summing to 2.9 min.", "Our DFT code, r²SCAN single point, 3 runs (spin-polarised, light settings): from 13 s (16 atoms, 175 k-points) to 66 s (32 atoms, 100 k-points) on 16 vCPUs, summing to 2.0 min.", "Our DFT code, r²SCAN relaxation, 2 runs (16 atoms): 20 s (175 k-points, 6 steps) and 32 s (324 k-points, 5 steps) on 16 vCPUs (Intel Xeon).", "Our DFT code, r²SCAN single point with band energies (16 atoms, 200 k-points, bands at 88 k-points): 35 s on 16 vCPUs (Intel Xeon).", "Our DFT code, r²SCAN single point with density of states (16 atoms, 96 k-points, 768-point k-mesh for the density of states): 17 s on 16 vCPUs (Intel Xeon).", "Our DFT code, r²SCAN+SOC single point with density of states (16 atoms, 96 k-points, 768-point k-mesh for the density of states): 74 s on 16 vCPUs (Intel Xeon).", "Together these used 92 vCPU-minutes."]}}